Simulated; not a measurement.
{"formula": "CsRb2PdF5", "space_group": "P4/mbm", "property": "lattice thermal conductivity", "of": {"temperature_K": 300}, "method": {"name": "the phonons' Boltzmann equation with three-phonon, four-phonon and isotope scattering, and wave-like tunnelling between branches, on forces from r²SCAN", "program": "The DFT code, phono3py 4.13 and FourPhonon 1.3, with our own scripts for the force constants", "known_error": "In our tests near 300 K, some in PBEsol, crystals that were too anharmonic for this method or had imaginary modes came out at 0.3 to 4 times the measured value."}, "notes": ["The crystal is taken as perfectly ordered, and any mixing of its elements on one kind of site, as in a solid solution, would usually lower the conductivity, and greatly if their masses differ widely.", "An element's sites are numbered in the order in which the structure lists them.", "Wavevectors q are in the reciprocal axes of the conventional cell.", "The remaining notes are on the crystal's structure and ground state.", "In our tests on compounds of Rh, Ir, Pd, Pt or Au with oxygen or a halogen, the gap in r²SCAN was typically 30 to 50% narrower than HSE06's, which may itself be too wide."], "caution": "Some of these results are doubtful; see the notes after them.", "structure": {"cell": {"a": 7.552, "c": 6.399}, "sites": [["Cs", "2a", 0, 0, 0], ["Rb", "4h", 0.1749, 0.6749, 0.5], ["Pd", "2d", 0, 0.5, 0], ["F", "2b", 0, 0, 0.5], ["F", "8k", 0.3697, 0.8697, 0.2163]], "relaxed_in": "r²SCAN", "starting_structure": "a calculated one from the Materials Project"}, "values": {"conductivity_W_per_m_K": null}, "ground_state": {"method": "r²SCAN", "program": "dft", "energy_above_hull_meV_per_atom": 0, "magnetic_order": "none"}, "notes_on_the_results": {"notes": ["The conductivity isn't settled, since at 300 K the calculated widths of its phonons are on average 17.0% of their frequencies, counting none as over 100%, and we trust this perturbation theory only up to 8%. Without four-phonon scattering, whose calculated rates are unsure once they are so high, the mean width would be 6.8%. The fitted force constants give no imaginary phonon.", "The solution itself came to 0.43 W/(m K), as a mean over directions. That and the figures below may be far off, and count as no values. In our tests, crystals that were too anharmonic mostly came out at 0.4 to 0.9 times their measured conductivities, but CuI at 4 times. The force constants were fitted to the forces in 66 randomly displaced supercells, with Born charges found by perturbation theory with r²SCAN.", "By direction, the solution came to 0.40 W/(m K) in the plane of a and b, and 0.47 along c.", "The heat capacity is 1.86 MJ/(m³ K). In displacements as large as classical thermal motion's, the cubic forces are 26% of the harmonic ones. The strongest bonds set that figure, which says little of a loosely held atom. Over all the modes, most of which carry little heat, the phonons' widths are on average 17.0% of their frequencies, and would be 6.8% without four-phonon scattering. Four-phonon collisions make 34% of the scattering of those that carry the heat.", "Half of the heat is carried by phonons below 33 cm⁻¹, and nine tenths below 179, in a spectrum that reaches 564 and whose widest gap runs from 252 to 473. Half is carried by free paths of over 1.9 nm, in modes that hold 1.3% of the heat capacity. Half is carried by phonons that are faster than 1.5 km/s, and half by those that live longer than 1.4 ps. These medians follow whichever modes still carry the heat, so more scattering can raise them.", "By frequency, in steps of 25 cm⁻¹ from zero, the shares of the heat are 38, 21, 15, 6, 5, 4, 0, 3, 1 and 4%, with 3% above 250. By branch, counted from the lowest at each wavevector, the first 6 carry 19, 23, 13, 2, 1 and 2%, and the other 48 together 40%.", "These are the 8 modes with the largest shares of the heat on this mesh of 441 wavevectors, each with its number of equivalent wavevectors, its frequency, speed and lifetime, and their joint share: branch 3 at q = (1/7, 0, 0), ×4, 19 cm⁻¹, 3.0 km/s, 6.9 ps, 6.0%; branch 2 at q = (1/7, 0, 0), ×4, 12 cm⁻¹, 1.8 km/s, 13 ps, 4.3%; branch 1 at q = (1/7, 0, 1/9), ×8, 14 cm⁻¹, 1.6 km/s, 7.8 ps, 3.1%; branch 2 at q = (1/7, 0, 1/9), ×8, 15 cm⁻¹, 1.8 km/s, 4.4 ps, 2.2%; branch 3 at q = (0, 0, 1/9), ×2, 19 cm⁻¹, 3.1 km/s, 4.8 ps, 2.1%; branch 1 at q = (1/7, 0, 0), ×4, 11 cm⁻¹, 1.7 km/s, 6.9 ps, 2.1%; branch 1 at q = (1/7, 1/7, 1/9), ×8, 17 cm⁻¹, 1.6 km/s, 5.2 ps, 1.9%; branch 1 at q = (1/7, 1/7, 0), ×4, 15 cm⁻¹, 1.6 km/s, 8.0 ps, 1.8%. The modes nearest Γ also stand for the longer waves that the mesh misses, so their shares, and those of the lowest frequencies, depend on the mesh. The four-phonon rates are sampled at random, so the lifetime and share of a mode that is scattered mostly that way can be far off.", "It would be 44% higher without four-phonon scattering, the same with one isotope of each element, and the same by relaxation times. Tunnelling between modes gives 54% of it, or 0.23 W/(m K), which is left out of the shares of the heat above. Our own correction for the longest sound waves, which phono3py's mesh samples poorly, gives 6% of the conductivity. In grains of 100 nm, whose walls scatter every phonon, it is 0.41 W/(m K), or 95% as much. That includes 0.23 W/(m K) of tunnelling, which was calculated again with the walls' scattering added to the modes' widths. Of the heat in those grains, tunnelling aside, half is carried below 37 cm⁻¹ and nine tenths below 185, and the lowest three branches carry 53%. With tunnelling, the conductivity within such a grain is 0.39 W/(m K) along a, 0.39 along b and 0.46 along c. Tunnelling isn't calculated again for the mean values without four-phonon scattering and with one isotope of each element, but is held at 0.23 W/(m K).", "By the fitted force constants, the lowest optical mode at Γ is 38 cm⁻¹, moving the atoms mostly along c, with 89% of its kinetic energy on Cs and 11% on F (11% on F1); and the lowest mode of the waves that double the cell, at X, is 35 cm⁻¹, moving the atoms mostly along c, with 78% of its kinetic energy on Cs and 12% on Rb. Under 40 cm⁻¹ the fit can be off by tens of cm⁻¹, and can hide a weak instability. A mode can be low because its atoms are heavy, so these shares needn't show which atom is held most loosely.", "At 300 K its phonons are strongly damped. Heat then also shifts their frequencies, which is left out, and can change the value by a third or more.", "A separate calculation of its harmonic spectrum, by frozen waves, found no imaginary mode at its own wavevectors."]}, "run_times": {"this_property": ["Drawing of randomly displaced supercells: 2 s on 4 vCPUs (AMD EPYC).", "r²SCAN single point, 52 runs: from 10 s (90 atoms, 2 k-points) to 56 s (90 atoms, 2×2×2 k-mesh) on 16 vCPUs (AMD EPYC), summing to 16 min.", "r²SCAN single point, 18 runs: from 21 s to 44 s (both of those: 54 atoms, 4 k-points) on 4 vCPUs (AMD EPYC), summing to 8.9 min.", "r²SCAN DFPT permittivity and Born charges with their ground state (18 atoms, 48 k-points, further k-points of its own for the field's response): 22 s on 16 vCPUs (AMD EPYC).", "phono3py and FourPhonon, phonon Boltzmann transport with three-phonon scattering and randomly sampled four-phonon processes, after a fit of force constants to given forces (18 atoms, 441 three-phonon q-points): 2.8 min on 16 vCPUs (AMD EPYC).", "Together these used 5.6 vCPU-hours."]}}